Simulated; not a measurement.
{"formula": "Zn2Ni3O8", "space_group": "P6_3mc", "property": "spontaneous polarisation and its reversal", "method": {"name": "r²SCAN+U (U = 2.4 eV on Ni), with a search for a non-polar structure from which the Berry phase could be followed, at 0 K", "program": "The DFT code, with our own scripts for that search", "known_error": "In our tests on eight crystals a second program repeated the reference's energy within about 4 meV per atom, but those references all had sound paths to their crystals, and lay less than 200 meV per atom above them."}, "notes": ["The reference was relaxed with its symmetry held, and is given with its own axes, origin and order of sites.", "References were sought only in the crystal's primitive cell. An antipolar order that needs a larger cell wasn't tried, and could lie far lower, even below the crystal.", "The remaining notes are on the crystal's structure and ground state.", "In a compound of low-spin Fe, Co or Ni without moments, the gap in r²SCAN+U can be too wide as well as too narrow."], "caution": "Some of these results are doubtful; see the notes after them.", "values": {"spontaneous_polarisation_μC_per_cm2": null, "switching_barrier_upper_bound_meV_per_atom": null, "polar_well_depth_upper_bound_meV_per_atom": null, "ideal_switching_field_upper_bound_MV_per_cm": null, "reference_energy_above_the_crystal_meV_per_atom": 504, "reference_structure": {"space_group": "C2/c", "cell": {"a": 5.962, "b": 9.489, "c": 11.259, "beta": 91.07}, "sites": [["Zn", "8f", 0.1485, 0.1129, 0.4454], ["Ni", "4e", 0, 0.6903, 0.25], ["Ni", "8f", 0.1513, 0.4308, 0.3247], ["O", "8f", 0.0955, 0.3195, 0.4474], ["O", "8f", 0.1361, 0.0178, 0.0859], ["O", "8f", 0.1421, 0.4568, 0.6806], ["O", "8f", 0.2181, 0.193, 0.7618]]}}, "structure": {"cell": {"a": 5.658, "c": 9.08}, "sites": [["Zn", "2b", "1/3", "2/3", 0], ["Zn", "2b", "1/3", "2/3", 0.384], ["Ni", "6c", 0.1647, 0.8353, 0.6728], ["O", "2a", 0, 0, 0.0706], ["O", "2b", "1/3", "2/3", 0.7782], ["O", "6c", 0.1554, 0.8446, 0.2786], ["O", "6c", 0.4813, 0.5187, 0.5554]], "relaxed_in": "r²SCAN+U (U = 2.4 eV on Ni)", "starting_structure": "a calculated one from the Alexandria database"}, "ground_state": {"method": "r²SCAN+U", "program": "dft", "energy_above_hull_meV_per_atom": 104, "magnetic_order": "none"}, "notes_on_the_results": {"notes": ["No polarisation or barrier is given. The reference is a non-polar structure halfway to the reversed crystal, but it has no gap, or one under 0.15 eV, in r²SCAN+U (whose gaps are usually too narrow). Each atom is taken straight to a nearby place of its kind in the reversed copy, so routes on which a group turns far, and most on which layers slide, aren't tried.", "Another reference, in space group P6_3/mmc, lies 1034 meV per atom above the crystal. It gives no polarisation, since it has no gap, or one under 0.15 eV, in r²SCAN+U (whose gaps are usually too narrow).", "The reference lies so high that it says little of how firmly the crystal is polar, and no depth is given for the polar well.", "The search went on to far references, which take a large shear, or a shift of over 1.2 Å for some atom or 0.56 Å as a root mean square, but any that DFT was given couldn't be relaxed, or changed too far as it relaxed.", "The remaining notes are on the crystal's structure and ground state.", "Another structure of this formula, one from the Materials Project in space group C2/m, lies 22 meV per atom below the crystal."]}, "run_times": {"this_property": ["r²SCAN+U relaxation, 7 runs (26 atoms): from 8 s (75 k-points, 2 steps) to 50 s (75 k-points, 22 steps) on 16 vCPUs (AMD EPYC), summing to 2.8 min.", "r²SCAN+U single point, 2 runs (26 atoms): 14 s (147 k-points) and 26 s (288 k-points) on 16 vCPUs (AMD EPYC).", "Together these used 56 vCPU-minutes."]}}